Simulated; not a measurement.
{"formula": "LaAu4Sn12", "space_group": "Im-3", "property": "Mössbauer parameters", "of": {"nucleus": "119Sn"}, "method": {"name": "r²SCAN", "program": "dft", "known_error": "In our tests its isomer shifts missed 27 measured ones by 0.12 mm/s on average, and its splittings were typically a quarter off, and too large for tin(II)."}, "notes": ["The parameters are for atoms at rest. Velocities are for the γ ray of 23.87 keV. The splitting has the sign of eQVzz, for the excited level's tabulated quadrupole moment Q of −132 mb (Stone, IAEA, INDC(NDS)-0833, 2021).", "The isomer shift is against CaSnO₃ or SnO₂, from the density at the nucleus by a straight line that is fitted to the measured shifts of 27 sites. How well it ranks similar crystals hasn't been tested.", "Spin–orbit coupling is left out, which can move the gradients at and beside Au and Sn. In our tests it moved some heavy elements' by next to nothing, and Bi's in Bi₂Se₃ by over half.", "The remaining notes are on the crystal's structure and ground state.", "r²SCAN puts grey tin, the reference for Sn, about 0.1 eV per atom too far below white tin, the metal (against the real difference in Mehl et al., arXiv:2010.07168). So a metal's formation energy can be about 0.1 eV too high for each Sn atom, as our fit to measured intermetallics also finds, with a wide scatter. That changes its energy above the hull only where elemental Sn is a competing phase."], "values": {"sites": {"Sn": {"isomer_shift_mm_per_s": 2.19, "quadrupole_splitting_mm_per_s": 0.52, "Vzz_1e21_V_per_m2": -5.7, "asymmetry": 0.77, "Vzz_axis": "at 75° to its shortest bond (to Au)"}}}, "structure": {"cell": {"a": 9.604}, "sites": [["La", "2a", 0, 0, 0], ["Au", "8c", 0.25, 0.25, 0.25], ["Sn", "24g", 0, 0.1543, 0.3488]], "relaxed_in": "r²SCAN", "starting_structure": "a calculated one from the Alexandria database"}, "ground_state": {"method": "r²SCAN", "program": "dft", "energy_above_hull_meV_per_atom": 22, "magnetic_order": "none"}, "notes_on_the_results": {"notes": ["By Löwdin's projections, Sn's valence shell holds 1.54 s and 2.65 p electrons, of which the p orbital along the axis of Vzz holds 0.91 electrons, and the two across it 0.87 each on average. These counts move charge from anions to cations, so they compare only between sites with like neighbours, and to about 0.03 electron. In our tests an imbalance of under 0.2 electron followed the gradient poorly. In a few test crystals an s electron was worth about +3.6 mm/s of shift, and a p electron −0.4."]}, "run_times": {"this_property": ["r²SCAN single point with electric field gradients (17 atoms, 8×8×8 k-mesh): 21 s on 16 vCPUs (Intel Xeon).", "r²SCAN single point with electric field gradients (17 atoms, 6×6×6 k-mesh): 86 s on 4 vCPUs (Intel Xeon).", "r²SCAN single point (17 atoms, 6×6×6 k-mesh): 1.9 min on 4 vCPUs (Intel Xeon).", "Together these used 19 vCPU-minutes."]}}